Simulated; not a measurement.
{"formula": "BeS", "space_group": "P6_3mc", "property": "Raman spectrum", "method": {"name": "harmonic modes at Γ, from force constants, Born charges and Raman tensors by perturbation theory in r²SCAN, with Placzek's formula for a powder's areas at 532 nm and 300 K, off resonance", "program": "The DFT code, with our own scripts for the modes, their symmetries and their areas", "known_error": "In our tests on 40 insulators, half of 110 measured Raman lines were met within 1.4%, and nine in ten within 7%; the line of largest area was the one that is measured strongest in 8 of 10 crystals (whose spectra we took from memory), and no efficiency was set against a measured one."}, "notes": ["Strongest means of largest area. Widths aren't calculated, and a narrow line may stand taller.", "Only a few kinds of bond are examined in naming a mode's motion, so it may also stretch others.", "Stability away from Γ wasn't calculated.", "The remaining notes are on the crystal's structure and ground state.", "The gap in r²SCAN is typically 20 to 30% too narrow, by our tests."], "caution": "Some of these results are doubtful; see the notes after them.", "structure": {"cell": {"a": 3.434, "c": 5.661}, "sites": [["Be", "2b", "1/3", "2/3", 0], ["S", "2b", "1/3", "2/3", 0.374]], "relaxed_in": "r²SCAN", "starting_structure": "a calculated one from the Alexandria database"}, "values": {"lines_allowed_by_symmetry": 4, "strongest_line_cm-1": 556, "strongest_line_percent_of_area": 40, "strongest_line_efficiency_1e-9_per_cm_per_sr": 46, "total_efficiency_1e-9_per_cm_per_sr": 110, "lines": [{"frequency_cm-1": 167, "symmetry": "E2", "area_percent_of_strongest": 33, "kinetic_energy_and_motion": "S 81%, Be 19%"}, {"frequency_cm-1": 531, "symmetry": "E2", "area_percent_of_strongest": 69, "kinetic_energy_and_motion": "Be 81%, S 19%; stretches Be–S"}, {"frequency_cm-1": 556, "symmetry": "A1", "area_percent_of_strongest": 100, "kinetic_energy_and_motion": "Be 78%, S 22%; stretches Be–S"}, {"frequency_cm-1": 566, "symmetry": "E1", "area_percent_of_strongest": 48, "kinetic_energy_and_motion": "Be 78%, S 22%; stretches Be–S"}], "optical_modes_by_where_symmetry_allows_them": {"Raman": "2E2", "Raman and infrared": "A1 + E1", "neither Raman nor infrared": "2B1"}, "mean_electronic_permittivity": 4.94}, "ground_state": {"method": "r²SCAN", "program": "dft", "energy_above_hull_meV_per_atom": 8, "magnetic_order": "none"}, "notes_on_the_results": {"notes": ["The line at 531 cm⁻¹ is 69% as strong as the strongest, so the calculation's error could make them change places.", "In the vibration at 556 cm⁻¹, with the largest move of an atom taken as 0.1 Å, the first-order changes of length include −0.04 to +0.13 Å for Be–S (2.11 to 2.12 Å long).", "Polar modes are given at their transverse frequencies, with only the Raman area that is scattered within about 15 cm⁻¹ of those. Their longitudinal and oblique waves scatter at other frequencies, up to 671 cm⁻¹, and are left out of the lines, the total and the shares.", "The remaining notes are on the crystal's structure and ground state.", "The crystal lies 8 meV per atom above another structure of this formula, a measured one (COD 9008836) in space group F-43m."]}, "run_times": {"this_property": ["r²SCAN DFPT Γ-point phonons, permittivity and Born charges with their ground state (4 atoms, 196 k-points, further k-points of its own for the field's response): 13 s on 4 vCPUs (Intel Xeon).", "r²SCAN DFPT Raman tensors and χ⁽²⁾ with their ground state (4 atoms, 75 k-points, 600-point k-mesh for the density and further k-points of its own for the field's response): 16 s on 16 vCPUs (Intel Xeon).", "Together these used 5.1 vCPU-minutes."]}}